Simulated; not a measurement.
{"material": "MoSi₂ on 6H-SiC(000-1)", "family": "contacts to silicon carbide", "design": {"semiconductor": "6H-SiC", "face": "(000-1)", "contact": "MoSi2"}, "name": "MoSi₂ on 6H-SiC(000-1)", "semiconductor": "6H-SiC", "semiconductor_face": "(000-1)", "contact": "MoSi2", "contact_structure": "MoSi₂ type", "contact_space_group": "I4/mmm", "spin": "none, so any magnetic order is left out", "terminating_element": null, "segregated_element": null, "method": "Periodic cells of alternating semiconductor and contact, each with two interfaces and its own orientation of the contact, which takes the strain. The learned potential PET-MAD chose each cell's endings and arrangement. Our DFT code then relaxed all but the semiconductor's middle in r²SCAN (PAW, 480 eV). A barrier joins r²SCAN's Fermi level to the bulk's HSE06 band edges through the electrostatic potential in that middle, with spin–orbit coupling in the valence edge. It is the named face's, and the interface energy is the mean of that face's and the opposite one's. The interface energy is against the bulk semiconductor and the strained contact, whose strain energy is the learned potential's, at the chemical potentials given, which are in the middle of any range that is left free, and against the pure element for any added atoms. That with no reservoir has each cell at the potentials that favour it least, of those that the two crystals allow. A relaxation has settled once its forces are under 0.12 eV/Å and the next step promises under 0.03 eV, or once they are under 0.35 eV/Å and two steps have gained under 0.03 eV.", "check_against_measurements": {"summary": "This method failed its comparison with measurements on such contacts. Against 8 published barriers of cleanly laid or reacted contacts on bare 6H-SiC, it was 0.39 eV off (root mean square), and 0.18 eV too high on average. Seven more, on oxygen-covered 3C-SiC, were 0.71 eV too low. Over all 15, the difference between two contacts was 0.51 eV off, which is worse than the 0.41 eV of predicting none, and had the right sign in only 12 of 23 pairs that differ by 0.2 eV or more. Most compounds, and interface energies, are unchecked. The calculated gaps are 0.11 to 0.14 eV under the measured ones in Hara's thesis (Kyoto University). So these values are this method's, and aren't known to be a real contact's.", "properties": {}}, "notes": ["on this polar face the barrier is rough, as the potential's slope in the semiconductor's middle is followed in a straight line to the face", "every interface is clean and at 0 K; the search lets the outer 3 to 4 Å of each crystal mix, which for a reactive metal can take up most or all of the contact, as that may be only 11 Å thick", "the search is short and can miss the lowest arrangement, and the barriers have no image lowering or band bending", "the k-mesh is shifted to leave out the zone's centre, so states at a band's very edge aren't sampled; a negative barrier means that the Fermi level lies in the band, and its size is rough", "VASP supplied the band edges' small steps from the k-mesh to the true extrema, and the spin–orbit shift", "the search could add or remove outer atoms, so the element that meets the contact needn't be the one that usually ends this face"], "caution": "Some of these results are doubtful; see the notes after them.", "electron_barrier_eV": 1.24, "hole_barrier_eV": 1.67, "hse06_band_gap_eV": 2.91, "interface_energy_J_per_m2": 2.5, "interface_energy_with_no_reservoir_J_per_m2": 2.57, "values_are": "means over the cells", "cells_without_a_result": 0, "barrier_standard_error_eV": 0.19, "barrier_standard_error_is": "from the 0.27 eV by which such a contact's cells usually scatter", "chemical_potentials_against_the_elements_eV": {"Si": -0.35, "C": -0.36, "Mo": -0.71}, "cells": [{"contact_face": "(110)", "contact_strains_percent": [2.2, 1.9], "area_angstrom2": 73.8, "formula": "C81Mo24Si128", "electron_barrier_eV": 1.21, "hole_barrier_eV": 1.7, "interface_energy_J_per_m2": 2.59, "rough_electron_barrier_at_the_opposite_face_eV": 1.41, "k_mesh": [4, 4, 1], "largest_force_eV_per_angstrom": 0.268, "relaxation_settled": false, "thickest_mixed_layer_angstrom": 0.0, "contact_atoms": 71, "contact_atoms_over_3.6_angstrom_from_the_semiconductors": 48, "structure_from_the_learned_potential": {"lattice_angstrom": [[9.23, 0.0, 0.0], [4.615, 7.993, 0.0], [2.178, -2.646, 36.399]], "species": ["Si", "Si", "Si", "Si", "Si", "Si", "Mo", "Mo", "Si", "Si", "Mo", "Mo", "Mo", "Si", "Si", "Mo", "Si", "Si", "Si", "Mo", "Mo", "Si", "Si", "Si", "Si", "Si", "Si", "Si", "Si", "Si", "Si", "Si", "Si", "C", "C", "C", "C", "C", "C", "C", "C", "C", "Si", "Si", "Si", "Si", "Si", "Si", "Si", "Si", "Si", "C", "C", "C", "C", "C", "C", "C", "C", "C", "Si", "Si", "Si", "Si", "Si", "Si", "Si", "Si", "Si", "C", "C", "C", "C", "C", "C", "C", "C", "C", "Si", "Si", "Si", "Si", "Si", "Si", "Si", "Si", "Si", "C", "C", "C", "C", "C", "C", "C", "C", "C", "Si", "Si", "Si", "Si", "Si", "Si", "Si", "Si", "Si", "C", "C", "C", "C", "C", "C", "C", "C", "C", "Si", "Si", "Si", "Si", "Si", "Si", "Si", "Si", "Si", "C", "C", "C", "C", "C", "C", "C", "C", "C", "Si", "Si", "Si", "Si", "Si", "Si", "Si", "Si", "Si", "C", "C", "C", "C", "C", "C", "C", "C", "C", "Si", "Si", "Si", "Si", "Si", "Si", "Si", "Si", "Si", "C", "C", "C", "C", "C", "C", "C", "C", "C", "Si", "Si", "Si", "Si", "Si", "Si", "Si", "Si", "Si", "C", "C", "C", "C", "C", "C", "C", "C", "C", "Mo", "Si", "Si", "Si", "Si", "Si", "Mo", "Mo", "Si", "Si", "Mo", "Mo", "Mo", "Si", "Mo", "Si", "Si", "Si", "Si", "Mo", "Si", "Si", "Si", "Si", "Si", "Si", "Si", "Mo", "Mo", "Mo", "Mo", "Si", "Si", "Si", "Si", "Si", "Si", "Si", "Si", "Mo", "Mo", "Mo", "Mo", "Si", "Si", "Si", "Si"], "cartesian_positions_angstrom": [[3.438, 3.765, -15.136], [5.741, 5.095, -15.135], [5.765, 7.79, -15.076], [8.085, 3.767, -15.078], [3.423, 1.074, -15.067], [10.327, 5.096, -15.064], [5.745, 2.43, -15.114], [12.663, 6.432, -15.11], [8.033, 1.089, -15.039], [10.391, 7.78, -15.033], [8.067, 6.438, -15.055], [10.34, 2.421, -15.039], [4.596, 4.431, -13.018], [4.578, 7.086, -12.908], [6.882, 3.094, -12.912], [6.889, 0.428, -12.878], [11.546, 5.769, -12.886], [4.615, 1.79, -12.89], [6.88, 5.752, -12.897], [2.287, 0.426, -12.858], [9.199, 4.438, -12.858], [2.289, 3.099, -12.87], [9.205, 7.095, -12.72], [9.213, 1.771, -12.669], [4.618, 4.444, -10.507], [12.284, 7.144, -10.451], [6.175, 1.74, -10.452], [10.694, 4.428, -10.435], [3.025, 1.719, -10.434], [6.201, 7.163, -10.42], [7.763, 4.456, -10.419], [9.221, 7.101, -10.366], [9.239, 1.784, -10.283], [3.054, 3.542, -9.851], [4.625, 6.242, -9.844], [6.177, 3.552, -9.842], [10.768, 6.212, -9.78], [4.608, 0.893, -9.783], [7.696, 0.893, -9.724], [7.696, 6.222, -9.739], [9.228, 3.543, -9.675], [1.526, 0.894, -9.674], [3.067, 3.549, -7.923], [4.618, 6.227, -7.921], [6.162, 3.552, -7.92], [10.77, 6.215, -7.882], [4.613, 0.893, -7.883], [7.692, 6.219, -7.86], [7.691, 0.89, -7.842], [9.23, 3.554, -7.814], [1.539, 0.89, -7.813], [3.084, 5.326, -7.281], [4.614, 2.674, -7.281], [6.146, 5.326, -7.271], [10.763, 7.992, -7.251], [4.611, 7.986, -7.233], [7.683, 2.667, -7.234], [1.547, 2.671, -7.225], [9.233, 5.337, -7.233], [3.084, 0.001, -7.232], [-0.001, -0.005, -5.344], [1.546, 2.669, -5.34], [3.082, 5.328, -5.369], [3.082, 0.0, -5.344], [4.616, 2.67, -5.37], [6.15, 5.327, -5.365], [6.152, -0.0, -5.354], [7.686, 2.666, -5.344], [9.233, 5.334, -5.345], [7.69, 0.887, -4.717], [9.23, 3.554, -4.716], [10.774, 6.217, -4.721], [1.539, 0.887, -4.716], [3.082, 3.556, -4.722], [4.615, 6.213, -4.722], [4.617, 0.893, -4.721], [6.15, 3.555, -4.722], [7.689, 6.215, -4.719], [7.692, 0.888, -2.831], [9.23, 3.553, -2.831], [10.768, 6.217, -2.831], [1.538, 0.888, -2.831], [3.077, 3.553, -2.831], [4.615, 6.217, -2.831], [4.615, 0.888, -2.831], [6.153, 3.553, -2.831], [7.692, 6.217, -2.831], [6.153, 1.776, -2.204], [7.692, 4.441, -2.204], [9.23, 7.105, -2.204], [9.23, 1.776, -2.204], [10.768, 4.441, -2.204], [12.307, 7.105, -2.204], [3.077, 1.776, -2.204], [4.615, 4.441, -2.204], [6.153, 7.105, -2.204], [6.153, 1.776, -0.317], [7.692, 4.441, -0.317], [9.23, 7.105, -0.317], [9.23, 1.776, -0.317], [10.768, 4.441, -0.317], [12.307, 7.105, -0.317], [3.077, 1.776, -0.317], [4.615, 4.441, -0.317], [6.153, 7.105, -0.317], [0.0, 0.0, 0.307], [1.538, 2.664, 0.307], [3.077, 5.329, 0.307], [3.077, 0.0, 0.307], [4.615, 2.664, 0.307], [6.153, 5.329, 0.307], [6.153, 0.0, 0.307], [7.692, 2.664, 0.307], [9.23, 5.329, 0.307], [0.0, 0.0, 2.2], [1.538, 2.664, 2.2], [3.077, 5.329, 2.2], [3.077, 0.0, 2.2], [4.615, 2.664, 2.2], [6.153, 5.329, 2.2], [6.153, 0.0, 2.2], [7.692, 2.664, 2.2], [9.23, 5.329, 2.2], [6.153, 1.776, 2.831], [7.692, 4.441, 2.831], [9.23, 7.105, 2.831], [9.23, 1.776, 2.831], [10.768, 4.441, 2.831], [12.307, 7.105, 2.831], [3.077, 1.776, 2.831], [4.615, 4.441, 2.831], [6.153, 7.105, 2.831], [6.155, 1.778, 4.72], [7.689, 4.434, 4.72], [9.233, 7.101, 4.719], [9.23, 1.773, 4.716], [10.769, 4.439, 4.721], [12.308, 7.103, 4.719], [3.078, 1.78, 4.719], [4.613, 4.44, 4.723], [6.15, 7.101, 4.717], [7.693, 0.885, 5.345], [9.232, 3.546, 5.342], [10.775, 6.213, 5.35], [1.541, 0.884, 5.339], [3.076, 3.556, 5.359], [4.611, 6.214, 5.356], [4.615, 0.888, 5.342], [6.147, 3.552, 5.356], [7.69, 6.213, 5.338], [7.69, 6.204, 7.221], [1.543, 0.884, 7.222], [4.618, 0.892, 7.228], [9.228, 3.54, 7.233], [7.694, 0.889, 7.236], [10.776, 6.212, 7.243], [4.612, 6.216, 7.251], [3.078, 3.556, 7.257], [6.14, 3.549, 7.256], [9.23, 5.324, 7.826], [7.699, 7.982, 7.84], [7.684, 2.661, 7.842], [6.148, -0.001, 7.846], [1.548, 2.648, 7.852], [0.014, 0.002, 7.856], [6.15, 5.34, 7.866], [4.593, 2.651, 7.886], [3.081, 5.331, 7.93], [7.73, 7.957, 9.706], [9.243, 5.296, 9.713], [6.17, 0.003, 9.741], [7.66, 2.676, 9.751], [1.534, 2.639, 9.752], [0.019, 0.026, 9.756], [6.141, 5.329, 9.775], [4.581, 2.666, 9.814], [12.305, 5.343, 9.876], [9.231, 3.53, 10.291], [6.107, 3.565, 10.326], [7.703, 0.894, 10.333], [7.73, 6.176, 10.399], [10.728, 6.227, 10.397], [1.608, 0.855, 10.436], [4.624, 0.862, 10.445], [4.619, 6.287, 10.48], [3.008, 3.549, 10.476], [7.855, 7.727, 12.248], [10.293, 6.497, 12.281], [1.018, 1.134, 12.295], [5.381, 6.276, 12.315], [7.827, 5.233, 12.299], [5.472, 1.141, 12.295], [10.033, 3.769, 12.379], [12.524, 7.883, 12.407], [3.34, 3.453, 12.425], [7.95, 2.37, 12.543], [5.812, 3.688, 12.538], [2.163, 1.803, 14.519], [9.09, 5.798, 14.556], [4.397, 0.427, 14.476], [4.469, 5.767, 14.598], [6.765, 7.139, 14.522], [11.419, 7.126, 14.536], [11.378, 4.5, 14.507], [9.057, 0.43, 14.56], [6.765, 1.768, 14.667], [9.122, 3.141, 14.612], [4.514, 3.085, 14.635], [6.79, 4.458, 14.654], [5.617, 1.114, 16.821], [7.962, 5.143, 16.819], [1.037, 1.136, 16.78], [3.322, 5.123, 16.823], [7.914, 7.778, 16.807], [5.61, 3.787, 16.85], [12.54, 7.772, 16.823], [10.241, 3.784, 16.822], [7.905, 2.434, 16.828], [10.214, 6.438, 16.791], [3.28, 2.436, 16.813], [5.591, 6.436, 16.801], [4.474, 3.126, 19.069], [6.785, 7.124, 19.068], [9.114, 3.137, 19.067], [11.401, 7.122, 19.057], [2.152, 1.783, 19.067], [4.461, 5.783, 19.069], [6.764, 1.783, 19.053], [9.077, 5.783, 19.07], [6.754, 4.444, 19.068], [4.425, 0.431, 19.069], [11.373, 4.444, 19.086], [9.062, 0.441, 19.052]]}, "structure_relaxed_in_r2scan": {"lattice_angstrom": [[9.23, 0.0, 0.0], [4.615, 7.993, 0.0], [2.304, -2.611, 36.322]], "species": ["Si", "Si", "Si", "Si", "Si", "Si", "Mo", "Mo", "Si", "Si", "Mo", "Mo", "Mo", "Si", "Si", "Mo", "Si", "Si", "Si", "Mo", "Mo", "Si", "Si", "Si", "Si", "Si", "Si", "Si", "Si", "Si", "Si", "Si", "Si", "C", "C", "C", "C", "C", "C", "C", "C", "C", "Si", "Si", "Si", "Si", "Si", "Si", "Si", "Si", "Si", "C", "C", "C", "C", "C", "C", "C", "C", "C", "Si", "Si", "Si", "Si", "Si", "Si", "Si", "Si", "Si", "C", "C", "C", "C", "C", "C", "C", "C", "C", "Si", "Si", "Si", "Si", "Si", "Si", "Si", "Si", "Si", "C", "C", "C", "C", "C", "C", "C", "C", "C", "Si", "Si", "Si", "Si", "Si", "Si", "Si", "Si", "Si", "C", "C", "C", "C", "C", "C", "C", "C", "C", "Si", "Si", "Si", "Si", "Si", "Si", "Si", "Si", "Si", "C", "C", "C", "C", "C", "C", "C", "C", "C", "Si", "Si", "Si", "Si", "Si", "Si", "Si", "Si", "Si", "C", "C", "C", "C", "C", "C", "C", "C", "C", "Si", "Si", "Si", "Si", "Si", "Si", "Si", "Si", "Si", "C", "C", "C", "C", "C", "C", "C", "C", "C", "Si", "Si", "Si", "Si", "Si", "Si", "Si", "Si", "Si", "C", "C", "C", "C", "C", "C", "C", "C", "C", "Mo", "Si", "Si", "Si", "Si", "Si", "Mo", "Mo", "Si", "Si", "Mo", "Mo", "Mo", "Si", "Mo", "Si", "Si", "Si", "Si", "Mo", "Si", "Si", "Si", "Si", "Si", "Si", "Si", "Mo", "Mo", "Mo", "Mo", "Si", "Si", "Si", "Si", "Si", "Si", "Si", "Si", "Mo", "Mo", "Mo", "Mo", "Si", "Si", "Si", "Si"], "cartesian_positions_angstrom": [[3.155, 3.969, -15.082], [5.476, 5.308, -15.058], [5.493, 7.994, -14.998], [7.794, 3.972, -15.028], [3.123, 1.297, -14.957], [10.068, 5.306, -15.028], [5.452, 2.628, -15.069], [12.392, 6.644, -15.074], [7.757, 1.303, -15.011], [10.097, 7.989, -14.99], [7.776, 6.657, -14.973], [10.068, 2.624, -15.016], [4.335, 4.623, -12.996], [4.263, 7.247, -12.852], [6.608, 3.312, -12.875], [6.625, 0.665, -12.867], [11.268, 5.977, -12.858], [4.339, 2.026, -12.756], [6.607, 5.923, -12.746], [1.988, 0.692, -12.655], [8.927, 4.611, -12.833], [2.005, 3.365, -12.842], [8.966, 7.296, -12.657], [8.882, 2.014, -12.712], [4.579, 4.457, -10.51], [12.274, 7.152, -10.453], [6.151, 1.743, -10.456], [10.661, 4.426, -10.433], [3.089, 1.761, -10.386], [6.201, 7.084, -10.372], [7.756, 4.469, -10.426], [9.182, 7.13, -10.342], [9.214, 1.794, -10.339], [3.03, 3.562, -9.821], [4.603, 6.246, -9.814], [6.155, 3.566, -9.845], [10.747, 6.22, -9.804], [4.616, 0.903, -9.715], [7.692, 0.896, -9.727], [7.699, 6.209, -9.683], [9.216, 3.53, -9.669], [1.537, 0.883, -9.77], [3.06, 3.555, -7.911], [4.615, 6.23, -7.906], [6.154, 3.557, -7.924], [10.765, 6.216, -7.887], [4.612, 0.904, -7.851], [7.686, 6.215, -7.831], [7.691, 0.894, -7.849], [9.224, 3.544, -7.819], [1.543, 0.884, -7.847], [3.078, 5.331, -7.276], [4.609, 2.687, -7.265], [6.139, 5.325, -7.253], [10.764, 7.99, -7.248], [4.615, 7.993, -7.24], [7.675, 2.668, -7.232], [1.544, 2.659, -7.233], [9.232, 5.33, -7.23], [3.078, 0.003, -7.225], [-0.003, 0.005, -5.348], [1.538, 2.658, -5.344], [3.079, 5.332, -5.366], [3.079, 0.005, -5.34], [4.612, 2.677, -5.362], [6.143, 5.322, -5.356], [6.15, -0.005, -5.354], [7.685, 2.665, -5.347], [9.231, 5.336, -5.344], [7.684, 0.887, -4.717], [9.23, 3.556, -4.718], [10.773, 6.214, -4.718], [1.539, 0.883, -4.711], [3.071, 3.557, -4.723], [4.614, 6.222, -4.722], [4.62, 0.897, -4.721], [6.152, 3.55, -4.715], [7.684, 6.217, -4.72], [7.692, 0.888, -2.831], [9.23, 3.553, -2.831], [10.768, 6.217, -2.831], [1.538, 0.888, -2.831], [3.077, 3.553, -2.831], [4.615, 6.217, -2.831], [4.615, 0.888, -2.831], [6.153, 3.553, -2.831], [7.692, 6.217, -2.831], [6.153, 1.776, -2.204], [7.692, 4.441, -2.204], [9.23, 7.105, -2.204], [9.23, 1.776, -2.204], [10.768, 4.441, -2.204], [12.307, 7.105, -2.204], [3.077, 1.776, -2.204], [4.615, 4.441, -2.204], [6.153, 7.105, -2.204], [6.153, 1.776, -0.317], [7.692, 4.441, -0.317], [9.23, 7.105, -0.317], [9.23, 1.776, -0.317], [10.768, 4.441, -0.317], [12.307, 7.105, -0.317], [3.077, 1.776, -0.317], [4.615, 4.441, -0.317], [6.153, 7.105, -0.317], [0.0, 0.0, 0.307], [1.538, 2.664, 0.307], [3.077, 5.329, 0.307], [3.077, 0.0, 0.307], [4.615, 2.664, 0.307], [6.153, 5.329, 0.307], [6.153, 0.0, 0.307], [7.692, 2.664, 0.307], [9.23, 5.329, 0.307], [0.0, 0.0, 2.2], [1.538, 2.664, 2.2], [3.077, 5.329, 2.2], [3.077, 0.0, 2.2], [4.615, 2.664, 2.2], [6.153, 5.329, 2.2], [6.153, 0.0, 2.2], [7.692, 2.664, 2.2], [9.23, 5.329, 2.2], [6.153, 1.776, 2.831], [7.692, 4.441, 2.831], [9.23, 7.105, 2.831], [9.23, 1.776, 2.831], [10.768, 4.441, 2.831], [12.307, 7.105, 2.831], [3.077, 1.776, 2.831], [4.615, 4.441, 2.831], [6.153, 7.105, 2.831], [6.154, 1.77, 4.719], [7.692, 4.443, 4.717], [9.239, 7.109, 4.718], [9.228, 1.779, 4.715], [10.764, 4.442, 4.718], [12.299, 7.111, 4.719], [3.078, 1.782, 4.719], [4.614, 4.442, 4.722], [6.153, 7.104, 4.717], [7.696, 0.889, 5.352], [9.229, 3.553, 5.345], [10.774, 6.212, 5.356], [1.538, 0.889, 5.334], [3.072, 3.563, 5.355], [4.604, 6.222, 5.348], [4.612, 0.89, 5.351], [6.151, 3.549, 5.343], [7.698, 6.223, 5.336], [7.696, 6.21, 7.212], [1.532, 0.896, 7.21], [4.621, 0.894, 7.231], [9.221, 3.555, 7.229], [7.688, 0.886, 7.241], [10.776, 6.211, 7.25], [4.61, 6.214, 7.251], [3.071, 3.574, 7.251], [6.15, 3.56, 7.236], [9.229, 5.34, 7.851], [7.686, 7.993, 7.824], [7.686, 2.664, 7.833], [6.14, -0.014, 7.866], [1.541, 2.664, 7.842], [0.015, 0.0, 7.846], [6.163, 5.348, 7.853], [4.595, 2.668, 7.855], [3.075, 5.339, 7.969], [7.696, 7.996, 9.675], [9.23, 5.326, 9.737], [6.16, 0.001, 9.765], [7.675, 2.659, 9.717], [1.538, 2.67, 9.729], [0.004, -0.002, 9.75], [6.158, 5.334, 9.754], [4.618, 2.678, 9.758], [12.313, 5.331, 9.943], [9.23, 3.551, 10.279], [6.144, 3.567, 10.293], [7.7, 0.877, 10.292], [7.713, 6.238, 10.422], [10.72, 6.212, 10.503], [1.564, 0.898, 10.415], [4.601, 0.891, 10.39], [4.66, 6.244, 10.466], [3.045, 3.514, 10.502], [7.771, 8.021, 12.161], [10.222, 6.753, 12.377], [0.838, 1.254, 12.288], [5.249, 6.582, 12.342], [7.652, 5.433, 12.29], [5.368, 1.328, 12.251], [9.928, 3.927, 12.302], [12.357, 8.19, 12.441], [3.243, 2.874, 12.399], [7.775, 2.695, 12.574], [5.593, 3.929, 12.441], [2.014, 2.013, 14.509], [8.923, 6.044, 14.5], [4.287, 0.689, 14.53], [4.33, 6.038, 14.608], [6.618, 7.363, 14.534], [11.27, 7.356, 14.567], [11.274, 4.722, 14.384], [8.899, 0.697, 14.581], [6.592, 2.016, 14.662], [8.982, 3.394, 14.589], [4.333, 3.392, 14.575], [6.61, 4.671, 14.582], [5.47, 1.365, 16.823], [7.791, 5.374, 16.804], [0.865, 1.375, 16.8], [3.159, 5.362, 16.799], [7.764, 8.021, 16.8], [5.461, 4.031, 16.823], [12.383, 8.018, 16.825], [10.086, 4.034, 16.797], [7.749, 2.682, 16.809], [10.058, 6.677, 16.78], [3.13, 2.688, 16.78], [5.436, 6.677, 16.78], [4.316, 3.372, 19.037], [6.624, 7.364, 19.045], [8.951, 3.378, 19.043], [11.239, 7.356, 19.051], [1.995, 2.03, 19.054], [4.304, 6.019, 19.039], [6.612, 2.03, 19.038], [8.922, 6.022, 19.056], [6.603, 4.691, 19.05], [4.279, 0.677, 19.047], [11.213, 4.689, 19.069], [8.901, 0.68, 19.048]]}}, {"contact_face": "(110)", "contact_strains_percent": [4.1, 3.8], "area_angstrom2": 57.4, "formula": "C63Mo17Si99", "electron_barrier_eV": 1.27, "hole_barrier_eV": 1.64, "interface_energy_J_per_m2": 2.41, "rough_electron_barrier_at_the_opposite_face_eV": 1.2, "k_mesh": [4, 4, 1], "largest_force_eV_per_angstrom": 0.118, "relaxation_settled": true, "thickest_mixed_layer_angstrom": 0.0, "contact_atoms": 53, "contact_atoms_over_3.6_angstrom_from_the_semiconductors": 36, "structure_from_the_learned_potential": {"lattice_angstrom": [[6.153, 5.329, 0.0], [-7.692, 2.664, 0.0], [-5.42, -1.317, 36.16]], "species": ["Si", "Si", "Si", "Si", "Si", "Si", "Mo", "Mo", "Mo", "Mo", "Si", "Si", "Si", "Si", "Mo", "Si", "Si", "Mo", "Si", "Si", "Si", "Si", "Si", "Si", "Si", "C", "C", "C", "C", "C", "C", "C", "Si", "Si", "Si", "Si", "Si", "Si", "Si", "C", "C", "C", "C", "C", "C", "C", "Si", "Si", "Si", "Si", "Si", "Si", "Si", "C", "C", "C", "C", "C", "C", "C", "Si", "Si", "Si", "Si", "Si", "Si", "Si", "C", "C", "C", "C", "C", "C", "C", "Si", "Si", "Si", "Si", "Si", "Si", "Si", "C", "C", "C", "C", "C", "C", "C", "Si", "Si", "Si", "Si", "Si", "Si", "Si", "C", "C", "C", "C", "C", "C", "C", "Si", "Si", "Si", "Si", "Si", "Si", "Si", "C", "C", "C", "C", "C", "C", "C", "Si", "Si", "Si", "Si", "Si", "Si", "Si", "C", "C", "C", "C", "C", "C", "C", "Si", "Si", "Si", "Si", "Si", "Si", "Si", "C", "C", "C", "C", "C", "C", "C", "Mo", "Si", "Si", "Si", "Si", "Si", "Si", "Mo", "Mo", "Mo", "Si", "Mo", "Si", "Si", "Si", "Si", "Si", "Si", "Si", "Si", "Mo", "Mo", "Mo", "Si", "Si", "Si", "Si", "Si", "Si", "Mo", "Mo", "Mo", "Si", "Si", "Si"], "cartesian_positions_angstrom": [[-1.254, 2.24, -15.043], [1.31, 1.351, -15.048], [-1.812, 4.933, -14.956], [3.393, 3.129, -14.958], [2.793, 5.794, -14.935], [0.328, 6.654, -14.924], [5.413, 4.875, -14.989], [0.809, 4.05, -14.981], [-3.822, 3.109, -14.936], [0.02, 1.789, -12.968], [-0.55, 4.386, -12.793], [-2.516, 2.585, -12.79], [-5.109, 3.662, -12.789], [-0.971, 7.205, -12.756], [-3.036, 5.364, -12.755], [4.222, 5.322, -12.788], [1.975, 3.571, -12.764], [1.548, 6.213, -12.676], [-0.0, 1.782, -10.465], [1.524, 4.412, -10.409], [4.613, 4.394, -10.412], [-3.058, 1.804, -10.404], [-0.024, 7.121, -10.398], [-4.55, 4.44, -10.401], [-1.581, 4.488, -10.39], [1.536, 6.22, -9.838], [-6.135, 3.567, -9.793], [-1.54, 0.874, -9.794], [-0.024, 3.565, -9.78], [3.066, 3.547, -9.759], [-1.53, 6.235, -9.722], [-3.063, 3.546, -9.713], [1.538, 6.218, -7.888], [-6.147, 3.559, -7.888], [-1.538, 0.885, -7.889], [-0.008, 3.556, -7.883], [3.07, 3.553, -7.864], [-1.533, 6.227, -7.845], [-3.072, 3.547, -7.841], [3.074, 5.333, -7.262], [-4.619, 2.658, -7.253], [0.007, 5.331, -7.252], [1.533, 2.665, -7.256], [0.003, 0.012, -7.252], [-1.533, 2.658, -7.247], [-3.078, 5.333, -7.241], [-4.617, 2.663, -5.352], [-3.077, 5.331, -5.347], [-1.535, 2.661, -5.351], [0.005, 5.329, -5.352], [0.002, 0.005, -5.354], [1.538, 2.666, -5.356], [3.077, 5.332, -5.356], [-6.153, 3.555, -4.721], [3.075, 3.555, -4.722], [-3.076, 3.551, -4.722], [-1.536, 6.218, -4.723], [-1.538, 0.887, -4.721], [0.0, 3.552, -4.721], [1.54, 6.217, -4.72], [-6.153, 3.553, -2.831], [3.077, 3.553, -2.831], [-3.077, 3.553, -2.831], [-1.538, 6.217, -2.831], [-1.538, 0.888, -2.831], [0.0, 3.553, -2.831], [1.538, 6.217, -2.831], [0.0, 1.776, -2.204], [1.538, 4.441, -2.204], [-4.615, 4.441, -2.204], [4.615, 4.441, -2.204], [-3.077, 1.776, -2.204], [-1.538, 4.441, -2.204], [0.0, 7.105, -2.204], [0.0, 1.776, -0.317], [1.538, 4.441, -0.317], [-4.615, 4.441, -0.317], [4.615, 4.441, -0.317], [-3.077, 1.776, -0.317], [-1.538, 4.441, -0.317], [0.0, 7.105, -0.317], [-4.615, 2.664, 0.307], [-3.077, 5.329, 0.307], [-1.538, 2.664, 0.307], [0.0, 5.329, 0.307], [0.0, 0.0, 0.307], [1.538, 2.664, 0.307], [3.077, 5.329, 0.307], [-4.615, 2.664, 2.2], [-3.077, 5.329, 2.2], [-1.538, 2.664, 2.2], [0.0, 5.329, 2.2], [0.0, 0.0, 2.2], [1.538, 2.664, 2.2], [3.077, 5.329, 2.2], [0.0, 1.776, 2.831], [1.538, 4.441, 2.831], [-4.615, 4.441, 2.831], [4.615, 4.441, 2.831], [-3.077, 1.776, 2.831], [-1.538, 4.441, 2.831], [0.0, 7.105, 2.831], [0.002, 1.774, 4.72], [1.538, 4.442, 4.72], [-4.616, 4.437, 4.717], [4.615, 4.439, 4.713], [-3.078, 1.776, 4.718], [-1.54, 4.436, 4.72], [0.001, 7.103, 4.718], [-6.151, 3.547, 5.352], [3.079, 3.55, 5.34], [-3.082, 3.55, 5.354], [-1.539, 6.215, 5.34], [-1.539, 0.885, 5.341], [0.0, 3.551, 5.351], [1.539, 6.22, 5.354], [3.081, 3.544, 7.221], [-1.544, 0.884, 7.222], [-1.536, 6.218, 7.221], [-3.088, 3.545, 7.244], [-6.145, 3.545, 7.243], [1.534, 6.224, 7.244], [0.0, 3.552, 7.241], [-1.552, 2.653, 7.848], [3.073, 5.315, 7.851], [-0.005, 5.343, 7.855], [1.554, 2.657, 7.851], [-3.067, 5.329, 7.859], [-0.006, -0.001, 7.852], [-4.618, 2.66, 7.924], [3.071, 5.309, 9.729], [-1.534, 2.684, 9.732], [1.529, 2.659, 9.742], [-3.054, 5.321, 9.748], [0.011, 5.319, 9.752], [0.0, 0.008, 9.737], [-4.624, 2.662, 9.862], [0.002, 3.552, 10.277], [-1.564, 0.876, 10.371], [-3.078, 3.584, 10.408], [3.121, 3.519, 10.412], [1.563, 6.182, 10.412], [-1.528, 6.254, 10.424], [-6.196, 3.55, 10.41], [4.6, 4.558, 12.214], [-1.638, 1.639, 12.239], [1.726, 5.598, 12.235], [-2.724, 3.739, 12.299], [0.926, 1.146, 12.241], [2.526, 3.23, 12.317], [-1.039, 5.796, 12.341], [0.008, 3.55, 12.496], [-3.839, 4.904, 14.413], [0.739, 5.849, 14.481], [-5.855, 3.097, 14.335], [-0.778, 1.358, 14.576], [-1.861, 6.775, 14.457], [3.355, 4.953, 14.462], [-3.363, 2.242, 14.459], [-1.282, 4.034, 14.593], [1.276, 3.11, 14.597], [2.01, 5.375, 16.698], [-2.622, 4.49, 16.719], [0.509, 0.93, 16.706], [4.592, 4.445, 16.701], [0.003, 3.61, 16.743], [-4.621, 2.705, 16.7], [-0.515, 6.256, 16.71], [2.608, 2.677, 16.716], [-2.025, 1.804, 16.721], [-3.375, 2.265, 18.936], [-1.844, 6.713, 18.94], [1.26, 3.148, 18.956], [-0.78, 1.357, 18.946], [0.762, 5.815, 18.931], [-3.853, 4.919, 18.958], [-5.88, 3.133, 18.942], [3.365, 4.91, 18.933], [-1.266, 4.024, 18.96]]}, "structure_relaxed_in_r2scan": {"lattice_angstrom": [[6.153, 5.329, 0.0], [-7.692, 2.664, 0.0], [-5.578, -1.284, 36.165]], "species": ["Si", "Si", "Si", "Si", "Si", "Si", "Mo", "Mo", "Mo", "Mo", "Si", "Si", "Si", "Si", "Mo", "Si", "Si", "Mo", "Si", "Si", "Si", "Si", "Si", "Si", "Si", "C", "C", "C", "C", "C", "C", "C", "Si", "Si", "Si", "Si", "Si", "Si", "Si", "C", "C", "C", "C", "C", "C", "C", "Si", "Si", "Si", "Si", "Si", "Si", "Si", "C", "C", "C", "C", "C", "C", "C", "Si", "Si", "Si", "Si", "Si", "Si", "Si", "C", "C", "C", "C", "C", "C", "C", "Si", "Si", "Si", "Si", "Si", "Si", "Si", "C", "C", "C", "C", "C", "C", "C", "Si", "Si", "Si", "Si", "Si", "Si", "Si", "C", "C", "C", "C", "C", "C", "C", "Si", "Si", "Si", "Si", "Si", "Si", "Si", "C", "C", "C", "C", "C", "C", "C", "Si", "Si", "Si", "Si", "Si", "Si", "Si", "C", "C", "C", "C", "C", "C", "C", "Si", "Si", "Si", "Si", "Si", "Si", "Si", "C", "C", "C", "C", "C", "C", "C", "Mo", "Si", "Si", "Si", "Si", "Si", "Si", "Mo", "Mo", "Mo", "Si", "Mo", "Si", "Si", "Si", "Si", "Si", "Si", "Si", "Si", "Mo", "Mo", "Mo", "Si", "Si", "Si", "Si", "Si", "Si", "Mo", "Mo", "Mo", "Si", "Si", "Si"], "cartesian_positions_angstrom": [[-1.073, 2.222, -15.032], [1.525, 1.356, -15.027], [-1.59, 4.911, -14.962], [3.587, 3.119, -14.975], [3.01, 5.778, -14.948], [0.529, 6.667, -14.914], [5.622, 4.858, -14.968], [1.017, 4.043, -15.006], [-3.622, 3.105, -14.933], [0.2, 1.807, -12.977], [-0.324, 4.406, -12.831], [-2.285, 2.63, -12.773], [-4.908, 3.633, -12.767], [-0.764, 7.23, -12.67], [-2.785, 5.316, -12.733], [4.414, 5.323, -12.784], [2.153, 3.552, -12.803], [1.769, 6.183, -12.658], [0.027, 1.786, -10.489], [1.533, 4.42, -10.433], [4.64, 4.39, -10.413], [-3.044, 1.797, -10.381], [-0.033, 7.115, -10.372], [-4.533, 4.409, -10.414], [-1.618, 4.507, -10.407], [1.542, 6.216, -9.821], [-6.118, 3.561, -9.777], [-1.522, 0.873, -9.792], [-0.029, 3.58, -9.807], [3.075, 3.537, -9.788], [-1.528, 6.233, -9.677], [-3.06, 3.531, -9.687], [1.54, 6.215, -7.877], [-6.144, 3.552, -7.886], [-1.534, 0.885, -7.894], [-0.013, 3.563, -7.903], [3.069, 3.546, -7.883], [-1.537, 6.224, -7.825], [-3.074, 3.541, -7.832], [3.077, 5.326, -7.263], [-4.618, 2.653, -7.237], [0.008, 5.328, -7.241], [1.53, 2.666, -7.265], [0.004, 0.012, -7.241], [-1.53, 2.659, -7.244], [-3.084, 5.327, -7.232], [-4.619, 2.658, -5.346], [-3.084, 5.329, -5.344], [-1.534, 2.661, -5.352], [0.003, 5.326, -5.348], [-0.0, 0.005, -5.35], [1.533, 2.665, -5.362], [3.077, 5.328, -5.358], [-6.152, 3.554, -4.719], [3.071, 3.554, -4.721], [-3.076, 3.55, -4.72], [-1.538, 6.217, -4.72], [-1.539, 0.886, -4.719], [0.0, 3.551, -4.718], [1.541, 6.213, -4.717], [-6.153, 3.553, -2.831], [3.077, 3.553, -2.831], [-3.077, 3.553, -2.831], [-1.538, 6.217, -2.831], [-1.538, 0.888, -2.831], [0.0, 3.553, -2.831], [1.538, 6.217, -2.831], [0.0, 1.776, -2.204], [1.538, 4.441, -2.204], [-4.615, 4.441, -2.204], [4.615, 4.441, -2.204], [-3.077, 1.776, -2.204], [-1.538, 4.441, -2.204], [0.0, 7.105, -2.204], [0.0, 1.776, -0.317], [1.538, 4.441, -0.317], [-4.615, 4.441, -0.317], [4.615, 4.441, -0.317], [-3.077, 1.776, -0.317], [-1.538, 4.441, -0.317], [0.0, 7.105, -0.317], [-4.615, 2.664, 0.307], [-3.077, 5.329, 0.307], [-1.538, 2.664, 0.307], [0.0, 5.329, 0.307], [0.0, 0.0, 0.307], [1.538, 2.664, 0.307], [3.077, 5.329, 0.307], [-4.615, 2.664, 2.2], [-3.077, 5.329, 2.2], [-1.538, 2.664, 2.2], [0.0, 5.329, 2.2], [0.0, 0.0, 2.2], [1.538, 2.664, 2.2], [3.077, 5.329, 2.2], [0.0, 1.776, 2.831], [1.538, 4.441, 2.831], [-4.615, 4.441, 2.831], [4.615, 4.441, 2.831], [-3.077, 1.776, 2.831], [-1.538, 4.441, 2.831], [0.0, 7.105, 2.831], [0.001, 1.778, 4.723], [1.537, 4.442, 4.722], [-4.617, 4.439, 4.718], [4.615, 4.439, 4.714], [-3.079, 1.776, 4.719], [-1.541, 4.439, 4.722], [0.0, 7.106, 4.718], [-6.152, 3.55, 5.349], [3.079, 3.552, 5.339], [-3.083, 3.551, 5.349], [-1.539, 6.216, 5.34], [-1.541, 0.885, 5.339], [-0.001, 3.555, 5.353], [1.537, 6.22, 5.35], [3.081, 3.546, 7.223], [-1.548, 0.886, 7.222], [-1.539, 6.22, 7.223], [-3.087, 3.543, 7.242], [-6.142, 3.549, 7.242], [1.532, 6.224, 7.243], [-0.0, 3.556, 7.248], [-1.553, 2.653, 7.847], [3.068, 5.317, 7.853], [-0.008, 5.349, 7.861], [1.556, 2.662, 7.846], [-3.07, 5.326, 7.854], [-0.007, 0.005, 7.834], [-4.616, 2.657, 7.913], [3.065, 5.317, 9.738], [-1.522, 2.686, 9.736], [1.529, 2.665, 9.74], [-3.058, 5.316, 9.745], [0.005, 5.315, 9.767], [0.009, 0.01, 9.713], [-4.62, 2.661, 9.85], [0.011, 3.55, 10.272], [-1.562, 0.871, 10.368], [-3.072, 3.575, 10.408], [3.125, 3.532, 10.415], [1.556, 6.19, 10.433], [-1.544, 6.254, 10.406], [-6.185, 3.554, 10.377], [4.764, 4.566, 12.163], [-1.567, 1.625, 12.256], [1.633, 5.625, 12.253], [-2.733, 3.655, 12.298], [0.925, 1.075, 12.195], [2.577, 3.328, 12.33], [-1.073, 5.708, 12.38], [0.05, 3.532, 12.506], [-3.789, 4.966, 14.4], [0.792, 5.858, 14.532], [-5.826, 3.13, 14.254], [-0.767, 1.362, 14.609], [-1.773, 6.799, 14.474], [3.378, 4.95, 14.472], [-3.348, 2.231, 14.38], [-1.234, 4.012, 14.592], [1.319, 3.084, 14.58], [2.06, 5.39, 16.701], [-2.564, 4.511, 16.72], [0.556, 0.949, 16.699], [4.638, 4.443, 16.72], [0.049, 3.619, 16.76], [-4.55, 2.743, 16.722], [-0.466, 6.274, 16.717], [2.656, 2.692, 16.696], [-2.003, 1.827, 16.705], [-3.327, 2.28, 18.925], [-1.789, 6.734, 18.929], [1.316, 3.164, 18.959], [-0.738, 1.365, 18.954], [0.813, 5.834, 18.953], [-3.8, 4.958, 18.986], [-5.829, 3.154, 18.934], [3.404, 4.934, 18.933], [-1.222, 4.042, 18.967]]}}], "notes_on_the_results": {"notes": ["the relaxation of cell 1 stopped before it had settled, so those values aren't a fully relaxed interface's", "the search could add or remove atoms at the chemical potentials given, as if from a reservoir, and the interface energy includes what that gained; had the two crystals been their only source, with pure elements left over, the same cells would give 2.57 J/m², or less if those elements reacted in turn"]}, "run_times": ["structure search with the learned potential PET-MAD, 3 runs (179 to 233 atoms): 694 to 1,312 s each on 16 vCPUs (AMD EPYC, Intel Xeon).", "r²SCAN relaxation in our DFT code, 2 runs (179 to 233 atoms): 301 to 839 s each on 16 vCPUs (AMD EPYC).", "r²SCAN single point in our DFT code (233 atoms): 762 s on 16 vCPUs (AMD EPYC).", "r²SCAN single point in our DFT code (179 atoms): 276 s on 16 vCPUs (Intel Xeon)."]}